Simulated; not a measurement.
{"formula": "TaZn2", "space_group": "P6_3/mmc", "property": "surface energy and work function", "of": {"face": "(1 1 -2 0)", "termination": "Zn, with Ta2Zn2 at 1.21 Å beneath it as cut"}, "method": {"name": "r²SCAN on a slab", "program": "dft", "known_error": "In our r²SCAN tests, work functions were 0.2 eV too low on average and up to 0.7 (37 faces of 16 crystals), and five elements' mean surface energies within 21% of measurement; compounds' are untested."}, "notes": ["The surface stress is rough: in our test on one face of a metal, it went from 0.8 to 1.9 N/m with the mesh and the thickness.", "The cut parts a slightly buckled plane of atoms, and a face that ends in the whole plane can have very different values.", "The cut breaks 34.4 Ta–Zn (2.90 to 2.94 Å), 23.0 Zn–Zn (2.50 to 2.59 Å) and 5.7 Ta–Ta (3.09 Å) bonds per nm², for the two new faces together.", "The slab is bare and stoichiometric. A learned potential (PET-OMat) chose its cut and starting positions, from which r²SCAN relaxed it. A reconstruction may have been missed, and no other thickness was tried.", "The values leave out spin–orbit coupling."], "values": {"surface_energy_J_per_m2": 2.12, "work_function_eV": 4.61, "tensile_surface_stress_averaged_over_directions_N_per_m": 2.2, "outer_atoms_move_out_from_slab_middle_A": {"Zn": 0.0}}, "structure": {"cell": {"a": 5.01, "c": 8.03}, "sites": [["Ta", "4f", "1/3", "2/3", 0.0679], ["Zn", "2a", 0, 0, 0], ["Zn", "6h", 0.8276, 0.6552, 0.25]], "relaxed_in": "r²SCAN", "starting_structure": "a calculated one from the Materials Project", "slab": {"atoms": 60, "thickness_A": 12.5, "surface_cell": {"a": 8.03, "b": 8.68, "gamma": 90.0}}}, "ground_state": {"method": "r²SCAN", "program": "dft", "energy_above_hull_meV_per_atom": 0, "magnetic_order": "none"}, "run_times": {"this_property": ["The learned potential PET-OMat, first guess at the structure, which DFT may not use (12 atoms): 10 s on 4 vCPUs (Intel Xeon).", "The learned potential PET-OMat, screening and relaxations of candidate slabs, 3 runs (at most 112 atoms): from 63 s (1 face) to 4.0 min (12 faces) on 16 vCPUs (AMD EPYC), summing to 6.5 min.", "r²SCAN relaxation in a fixed cell, 4 runs (cell with vacuum): from 24 s (24 atoms, 64 k-points, 5 steps) to 2.4 min (36 atoms, 40 k-points, 5 steps) on 16 vCPUs (Intel Xeon), summing to 4.7 min.", "r²SCAN single point, 5 runs: from 39 s (24 atoms, 121 k-points, cell with vacuum) to 96 s (36 atoms, 77 k-points, cell with vacuum) on 16 vCPUs (Intel Xeon), summing to 5.7 min.", "r²SCAN single point, 2 runs (12 atoms): 35 s (1,089 k-points) and 2.2 min (1,155 k-points) on 4 vCPUs (Intel Xeon).", "Together these used 4.7 vCPU-hours.", "These runs were for 4 cuts of its faces together."]}}